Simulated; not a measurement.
{"formula": "Ca2MgO3", "space_group": "P-3m1", "property": "surface energy and band edges", "of": {"face": "(1 0 -1 1)", "termination": "half a plane of O, with Ca at 0.42 Å, O at 0.83 Å and Mg at 1.33 Å beneath it as cut"}, "method": {"name": "r²SCAN on a slab, with HSE06 for the band edges that are marked so", "program": "dft", "known_error": "In our tests on ten faces, ionisation energies were on average 0.4 eV off in HSE06 and 0.8 in r²SCAN, and up to 1.1 and 1.7 too low (MgO), and seven faces' affinities 0.3 and 0.4 eV off on average, and up to 0.9 and 1.2; the surface energy is untested."}, "notes": ["The band edges are the crystal's own, and leave out the face's states in the gap.", "The cut leaves half of one plane on each side, and a face that ends in a whole plane can have very different values.", "The cut breaks 18.1 Ca–O (2.35 Å) and 7.2 Mg–O (2.22 Å) bonds per nm², for the two new faces together.", "The slab is bare and stoichiometric. A learned potential (PET-OMat) chose its cut and starting positions, from which r²SCAN relaxed it, with its middle held. A reconstruction may have been missed.", "The remaining notes are on the crystal's structure and ground state.", "The gap in r²SCAN is typically 20 to 30% too narrow, by our tests."], "values": {"surface_energy_J_per_m2": 1.28, "ionisation_energy_eV": 4.89, "electron_affinity_eV": 0.29, "ionisation_energy_hse06_eV": 5.54, "electron_affinity_hse06_eV": -0.19, "gap_at_face_eV": 3.07, "filled_surface_states_above_valence_top_eV": 0.23, "empty_surface_states_below_conduction_bottom_eV": 1.3, "tensile_surface_stress_averaged_over_directions_N_per_m": 1.0, "outer_atoms_move_out_from_slab_middle_A": {"O": 0.12}}, "structure": {"cell": {"a": 3.257, "c": 7.999}, "sites": [["Ca", "2d", "1/3", "2/3", 0.323], ["Mg", "1a", 0, 0, 0], ["O", "1b", 0, 0, 0.5], ["O", "2d", "1/3", "2/3", 0.8536]], "relaxed_in": "r²SCAN", "starting_structure": "a calculated one from the Open Quantum Materials Database", "slab": {"atoms": 84, "thickness_A": 18.6, "surface_cell": {"a": 6.51, "b": 8.64, "gamma": 79.1}}}, "ground_state": {"method": "r²SCAN", "program": "dft", "energy_above_hull_meV_per_atom": 80, "magnetic_order": "none"}, "notes_on_the_results": {"notes": ["Another cut of this face gives 1.2 J/m², as the mean of its two sides."]}, "run_times": {"this_property": ["The learned potential PET-OMat, first guess at the structure, which DFT may not use (6 atoms): 11 s on 4 vCPUs (AMD EPYC).", "The learned potential PET-OMat, screening and relaxations of candidate slabs, 3 runs (at most 128 atoms): from 50 s (1 face) to 3.2 min (14 faces) on 16 vCPUs (AMD EPYC), summing to 4.8 min.", "r²SCAN relaxation in a fixed cell (30 atoms, 10 k-points, cell with vacuum, 4 steps): 18 s on 4 vCPUs (Intel Xeon 6975P-C).", "r²SCAN single point, 2 runs: 8 s (6 atoms, 231 k-points) and 18 s (30 atoms, 21 k-points, cell with vacuum) on 4 vCPUs (Intel Xeon 6975P-C).", "r²SCAN relaxation in a fixed cell, 7 runs (cell with vacuum): from 20 s (48 atoms, 10 k-points, 5 steps) to 52 s (84 atoms, 6 k-points, 6 steps) on 16 vCPUs (AMD EPYC), summing to 3.7 min.", "r²SCAN single point, 11 runs (cell with vacuum): from 15 s (60 atoms, 4 k-points) to 70 s (84 atoms, 12 k-points) on 16 vCPUs (AMD EPYC), summing to 6.6 min.", "r²SCAN single point, 3 runs: from 9 s (6 atoms, 216 k-points) to 18 s (30 atoms, 8 k-points, cell with vacuum) on 4 vCPUs (AMD EPYC), summing to 39 s.", "r²SCAN single point with band energies, 4 runs (cell with vacuum): from 40 s (48 atoms, 21 k-points, bands at 23 k-points) to 2.4 min (84 atoms, 12 k-points, bands at 20 k-points) on 16 vCPUs (AMD EPYC), summing to 5.9 min.", "r²SCAN single point with band energies, 2 runs (6 atoms, bands at 1 k-point): 4 s (72 k-points) and 4 s (144 k-points) on 4 vCPUs (Intel Xeon).", "HSE06 single point with band energies (6 atoms, 72 k-points, bands at 1 k-point): 5 s on 16 vCPUs (AMD EPYC).", "HSE06 single point, 4 runs (cell with vacuum): from 37 s (30 atoms, 8 k-points) to 68 s (60 atoms, 4 k-points) on 16 vCPUs (AMD EPYC), summing to 3.7 min.", "Together these used 6.7 vCPU-hours.", "These runs were for 4 cuts of its faces together."]}}